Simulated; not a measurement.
{"material": "amorphous In₅₅Zn₃₅W₁₀ oxide", "family": "amorphous oxide semiconductors", "design": {"base": "In", "second": "Zn", "second_percent": 35, "third": "W", "third_percent": 10, "fourth": null, "fourth_percent": 0}, "nominal_atomic_percent": {"In": 22.22, "O": 59.6, "W": 4.04, "Zn": 14.14}, "method": "One cell of this glass, which learned potentials quenched from the melt and DFT then relaxed. One cell's values scatter about the glass's. Springs kept the hot anions from pairing. So fast a quench leaves more disorder than a real glass has, and the composition may really crystallise or unmix. VASP then calculated the cells in r²SCAN+rVV10 at one k-point, without spin. A cell counts as relaxed if no force is over 0.15 eV/Å. A learned potential proposes how the ions follow a strain or a field, and directions in which it slides are pinned. That can leave one cell's modulus a fifth too high. The moduli are Voigt's averages, an upper bound. Neighbours are counted within 1.32 times the cation's usual distance to its three nearest anions, and their means are over the cations. The mean bond length averages each kind of bond's median. The formation energy is from the elements' crystals and molecules, whose runs had their own cutoff and k-meshes, with no correction. The electrons' responses are plain r²SCAN's. ε∞ is from our DFT code, by perturbation theory on a 3×3×3 mesh, with the cells as VASP had relaxed them. The ions' part of κ is VASP's, with Born charges from a finite field at one k-point. The spectrum is VASP's, of independent electrons on a 3×3×3 mesh, with the empty bands raised by HSE06's shift. Tauc's line is fitted where α is 30,000 to 200,000 per cm, and no gap is given where it ends well below the cells' lowest transitions. The index is at 633 nm, from our DFT code's ε∞, with that spectrum's dispersion.", "check_against_measurements": {"summary": "Against measurements on dense films and bulk glasses of oxides and oxynitrides, this method's mean error, and its root-mean-square error in a change, were: density 1% low and 5% (45 cases); Young's modulus 18% low and 21% (29 cases); index 1% high and 3% (34 cases); dielectric constant κ 3% low and 37% (76 cases); Tauc gap 13% low and 23% (31 cases, and 1 with no value). Over amorphous materials of all sorts, they were 1% high and 2% for 50 bond lengths, and 1% high and 13% for 53 coordination numbers. No formation energy or thermal conductivity was compared. Those cases had ε∞ from VASP's finite field at one k-point, so the index and κ with our DFT code's ε∞ haven't been compared with measurements.", "properties": {"density": {"bar": "met", "least_change_taken_as_resolved": "12%"}, "Young's modulus": {"bar": "missed, with an error in a change of 21% (23% among films), against a bar of 11% and 64% for predicting no change", "least_change_taken_as_resolved": "26%"}, "refractive index": {"bar": "missed, with an error in a change of 4.1% among films, against a bar of 3.5% and 19% for predicting no change", "least_change_taken_as_resolved": "7%"}, "dielectric constant κ": {"bar": "missed, with an error in a change of 37% (45% among films), against a bar of 15% and 90% for predicting no change", "least_change_taken_as_resolved": "57%"}, "mean bond length": {"bar": "missed, with an error in a change of 2.7% among films, against a bar of 2% and 22% for predicting no change", "least_change_taken_as_resolved": "4%"}, "mean coordination number": {"bar": "missed, with an error in a change of 13% (15% among films), against a bar of 10% and 69% for predicting no change", "least_change_taken_as_resolved": "17%"}}}, "atoms_in_the_cell": {"In": 22, "O": 59, "W": 4, "Zn": 14}, "density_g_per_cm3": 6.682, "youngs_modulus_gpa": 92.244, "mean_coordination": 5.175, "mean_bond_length_angstrom": 2.09, "formation_energy_ev_per_atom": -1.787, "static_dielectric_constant": 19.907, "refractive_index": 2.181, "bulk_modulus_gpa": 105.856, "shear_modulus_gpa": 34.044, "electronic_dielectric_constant": 4.486, "hse06_gap_between_levels_at_gamma_ev": 2.599, "failures": [], "structure_from_the_learned_potential": {"cubic_cell_side_angstrom": 10.866, "positions_angstrom": {"In": [[3.704, 7.536, 7.99], [10.251, 4.6, 10.804], [2.303, 0.728, 4.219], [6.653, 10.017, 3.923], [1.509, 9.762, 7.132], [9.62, 6.095, 2.961], [0.662, 1.62, 9.865], [0.543, 3.357, 4.804], [1.316, 6.287, 5.999], [6.199, 6.448, 4.303], [2.898, 1.797, 7.259], [2.964, 4.78, 9.47], [4.857, 4.678, 6.699], [6.067, 2.482, 4.482], [8.697, 4.666, 6.013], [9.695, 2.389, 2.252], [4.031, 8.793, 1.883], [9.005, 7.303, 8.747], [6.991, 5.091, 9.392], [1.252, 7.418, 10.388], [4.591, 5.854, 1.059], [0.794, 8.658, 2.569]], "O": [[4.183, 3.101, 5.528], [7.308, 0.615, 7.932], [5.571, 7.743, 0.982], [8.226, 5.534, 7.796], [3.57, 10.688, 2.71], [7.465, 2.917, 9.346], [3.136, 10.487, 5.814], [0.077, 4.648, 6.459], [5.068, 4.276, 8.77], [8.599, 9.576, 4.506], [7.84, 9.717, 10.474], [6.113, 10.73, 2.087], [5.716, 1.697, 0.231], [10.058, 3.116, 9.219], [5.339, 8.426, 4.006], [0.455, 10.715, 0.114], [5.15, 9.144, 8.086], [10.6, 7.557, 4.293], [0.769, 10.434, 3.509], [6.095, 0.572, 5.279], [10.557, 9.774, 6.131], [9.677, 9.038, 1.607], [6.296, 4.894, 0.472], [0.81, 5.553, 9.588], [7.412, 2.548, 2.801], [5.327, 6.706, 6.369], [2.716, 7.796, 3.248], [6.796, 7.309, 9.354], [1.852, 5.123, 4.328], [10.079, 1.847, 4.126], [0.387, 2.842, 0.766], [3.58, 6.658, 10.037], [2.09, 8.62, 8.84], [9.05, 0.846, 0.961], [8.781, 6.085, 10.488], [1.388, 1.776, 5.915], [1.89, 0.39, 8.595], [8.219, 8.605, 7.148], [8.896, 2.559, 6.77], [9.676, 4.491, 4.216], [10.264, 8.549, 9.852], [4.368, 10.164, 0.147], [2.44, 7.988, 6.248], [2.765, 4.827, 1.042], [4.788, 5.315, 3.157], [9.187, 4.308, 1.645], [2.998, 1.587, 0.532], [2.94, 5.544, 7.396], [0.387, 6.607, 1.666], [7.564, 6.306, 2.604], [2.08, 2.653, 3.376], [10.439, 7.297, 6.956], [8.203, 6.889, 5.179], [6.647, 4.365, 5.351], [9.696, 0.561, 9.077], [2.025, 3.069, 8.822], [4.719, 1.441, 7.966], [2.102, 8.748, 0.835], [4.684, 2.223, 2.716]], "W": [[8.538, 1.796, 8.345], [9.579, 9.992, 0.106], [4.452, 0.97, 1.418], [9.387, 8.256, 5.704]], "Zn": [[0.454, 4.084, 8.147], [7.239, 4.312, 2.041], [2.529, 10.107, 10.177], [5.896, 9.071, 10.105], [2.028, 6.008, 2.613], [5.528, 2.383, 9.329], [5.555, 10.829, 7.092], [3.503, 4.001, 3.9], [3.582, 8.71, 4.872], [2.128, 3.066, 1.514], [7.252, 1.202, 1.294], [7.363, 6.938, 0.727], [6.489, 7.821, 7.447], [10.13, 0.07, 4.615]]}}, "structure_relaxed_by_dft": {"cubic_cell_side_angstrom": 10.837, "positions_angstrom": {"In": [[3.687, 7.51, 7.978], [10.213, 4.582, 10.763], [2.317, 0.73, 4.22], [6.65, 9.998, 3.898], [1.502, 9.734, 7.121], [9.583, 6.096, 2.931], [0.667, 1.605, 9.855], [0.536, 3.348, 4.792], [1.311, 6.279, 5.969], [6.186, 6.431, 4.289], [2.89, 1.79, 7.234], [2.952, 4.76, 9.451], [4.838, 4.666, 6.675], [6.054, 2.473, 4.469], [8.676, 4.645, 5.99], [9.642, 2.408, 2.264], [4.046, 8.781, 1.894], [8.995, 7.282, 8.712], [6.982, 5.079, 9.377], [1.243, 7.39, 10.379], [4.588, 5.846, 1.048], [0.819, 8.638, 2.57]], "O": [[4.162, 3.073, 5.517], [7.278, 0.584, 7.916], [5.559, 7.735, 0.962], [8.217, 5.508, 7.776], [3.551, 10.667, 2.705], [7.455, 2.898, 9.329], [3.166, 10.472, 5.821], [0.067, 4.643, 6.427], [5.052, 4.278, 8.74], [8.585, 9.546, 4.488], [7.812, 9.653, 10.486], [6.081, 10.701, 2.066], [5.689, 1.722, 0.235], [10.032, 3.091, 9.183], [5.335, 8.409, 3.977], [0.464, 10.673, 0.144], [5.112, 9.126, 8.073], [10.593, 7.521, 4.29], [0.783, 10.408, 3.515], [6.095, 0.566, 5.261], [10.526, 9.758, 6.126], [9.664, 8.985, 1.64], [6.247, 4.836, 0.456], [0.808, 5.528, 9.552], [7.39, 2.54, 2.798], [5.296, 6.703, 6.334], [2.727, 7.756, 3.245], [6.768, 7.286, 9.309], [1.858, 5.108, 4.316], [10.018, 1.86, 4.136], [0.364, 2.832, 0.773], [3.574, 6.638, 10.02], [2.072, 8.58, 8.822], [9.029, 0.832, 0.974], [8.761, 6.083, 10.459], [1.358, 1.758, 5.911], [1.891, 0.386, 8.582], [8.196, 8.578, 7.123], [8.863, 2.541, 6.742], [9.651, 4.485, 4.179], [10.239, 8.521, 9.841], [4.356, 10.166, 0.143], [2.434, 7.976, 6.231], [2.766, 4.807, 1.027], [4.793, 5.287, 3.139], [9.135, 4.314, 1.626], [2.97, 1.6, 0.522], [2.924, 5.523, 7.373], [0.394, 6.579, 1.634], [7.529, 6.322, 2.584], [2.056, 2.643, 3.376], [10.427, 7.296, 6.945], [8.187, 6.854, 5.153], [6.621, 4.354, 5.338], [9.679, 0.541, 9.072], [2.025, 3.049, 8.799], [4.71, 1.448, 7.936], [2.124, 8.722, 0.842], [4.655, 2.227, 2.723]], "W": [[8.515, 1.771, 8.322], [9.56, 9.955, 0.135], [4.425, 0.975, 1.409], [9.366, 8.235, 5.678]], "Zn": [[0.455, 4.061, 8.106], [7.193, 4.31, 2.027], [2.527, 10.069, 10.141], [5.882, 9.061, 10.062], [2.028, 5.974, 2.596], [5.511, 2.388, 9.302], [5.513, 10.793, 7.056], [3.501, 3.977, 3.878], [3.595, 8.679, 4.873], [2.099, 3.064, 1.521], [7.228, 1.207, 1.267], [7.371, 6.989, 0.711], [6.462, 7.815, 7.408], [10.117, 0.092, 4.624]]}}, "run_times": ["r²SCAN response to a field in our DFT code, 4 runs (99 atoms): 30 to 35 s each on one H100."]}